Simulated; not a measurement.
{"formula": "HfFeSi2", "space_group": "Pnma", "property": "orbital make-up of the electronic states", "method": {"name": "r²SCAN, with Löwdin's projections of the states", "program": "our DFT code", "known_error": "In our tests on 61 crystals, our DFT code and VASP agreed within 0.05 eV on a centre and 1 point on a share nine times in ten, but another choice of orbitals often changes a share by 10 to 60% of itself, and typically moves a centre by 0.1 eV, or by 0.3 for an early metal's d and 0.7 for a metal's p."}, "notes": ["Our DFT code projects the states on free atoms' orbitals, made orthogonal by Löwdin's method, and our own script averages over energy, so counts and shares are approximate.", "A shell's centre is the mean energy of the middle 80% of its filled states, over all its element's atoms, and its marks are the means around their 10% and 90% points. Its count includes its share of the bonds, so a formally empty shell has one too.", "Energies are from the Fermi level, and states are counted down to −12 eV, or −17 for Hf 5d and Si 3p. A shell may have gaps between its marks, so its centre is a mean and needn't be a level. Weight in a distant band can pull a mark far out, and the centre too.", "Densities of states are of both spins, and are converged to about 5%, except beside narrow peaks and in dips. Those at the Fermi level are averaged over about 0.1 eV, so beside a steep edge they take in its tail.", "The rest of the states lies in shells that aren't named, such as most elements' outer s, or in no orbital, as between the atoms. Most metals' empty p shells aren't projected on, so their neighbours' counts and shares take in part of that weight.", "These states are calculated without spin–orbit coupling, which would split Hf 5d.", "The remaining notes are on the crystal's structure and ground state.", "r²SCAN puts the magnetic metals Cr, Fe and Co too low in energy beside many of their compounds, so one that has been made can seem unstable, most of all where that element is among its competing phases."], "caution": "The crystal's structure or ground state is in some doubt; see the notes after the results.", "values": {"filled_shells": {"Hf 5d": {"electrons_per_atom": 3.3, "centre_eV": -3.23, "lower_mark_eV": -8.1, "upper_mark_eV": -0.7}, "Fe 3d": {"electrons_per_atom": 7.1, "centre_eV": -1.91, "lower_mark_eV": -4.2, "upper_mark_eV": -0.7}, "Si 3p": {"electrons_per_atom": 2.8, "centre_eV": -4.29, "lower_mark_eV": -8.4, "upper_mark_eV": -1.5}}, "states_at_the_fermi_level_per_eV_per_atom": 0.19, "mean_states_per_eV_per_atom_in_ranges_from_the_fermi_level": {"−1.5 to 0 eV": 0.76, "−0.3 to 0 eV": 0.26, "0 to 0.3 eV": 0.17, "0 to 1.5 eV": 0.45}, "shares_at_the_fermi_level_percent": {"Fe 3d": 43, "Hf 5d": 33, "Si 3p": 13, "the rest": 11}, "states_at_the_fermi_level_per_eV_per_atom_of_its_element": {"Hf 5d": 0.26, "Fe 3d": 0.33, "Si 3p": 0.05}}, "structure": {"cell": {"a": 6.117, "b": 3.903, "c": 9.308}, "sites": [["Hf", "4c", 0.2234, 0.25, 0.1799], ["Fe", "4c", 0.0874, 0.25, 0.9031], ["Si", "4c", 0.257, 0.25, 0.4706], ["Si", "4c", 0.4567, 0.25, 0.8409]], "relaxed_in": "r²SCAN", "starting_structure": "a calculated one from the Alexandria database"}, "ground_state": {"method": "r²SCAN", "program": "our DFT code", "energy_above_hull_meV_per_atom": 45, "magnetic_order": "none"}, "notes_on_the_results": {"notes": ["Within 1.5 eV of the Fermi level the density of states, per eV and atom and averaged over about 0.1 eV, is highest (1.30) at −1.35 eV. It stays above half of that from −2.88 to −0.58 eV, which reaches beyond those 1.5 eV. Within 1.5 eV of the Fermi level it is lowest (0.17) at +0.10 eV.", "The remaining notes are on the crystal's structure and ground state.", "Another structure of this formula, one from the Materials Project in space group Immm, lies 43 meV per atom below the crystal."]}, "run_times": {"this_property": ["Our DFT code, r²SCAN single point with density of states (16 atoms, 216 k-points, 1,309-point k-mesh for the density of states): 61 s on 16 vCPUs (Intel Xeon)."]}}